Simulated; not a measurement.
{"material": "amorphous B₄₉Si₃₀Al₂₁ oxide", "family": "silicate glasses and oxynitrides", "design": {"base": "B", "second": "Si", "second_percent": 30, "third": "Al", "third_percent": 21, "fourth": null, "fourth_percent": 0, "nitrogen": 0}, "nominal_atomic_percent": {"Al": 7.92, "B": 18.49, "O": 62.26, "Si": 11.32}, "method": "One cell of this glass, which learned potentials quenched from the melt and DFT then relaxed. One cell's values scatter about the glass's. Springs kept the hot anions from pairing. So fast a quench leaves more disorder than a real glass has, and the composition may really crystallise or unmix. VASP then calculated the cells in r²SCAN+rVV10 at one k-point, without spin. A cell counts as relaxed if no force is over 0.15 eV/Å. A learned potential proposes how the ions follow a strain or a field, and directions in which it slides are pinned. That can leave one cell's modulus a fifth too high. The moduli are Voigt's averages, an upper bound. Neighbours are counted within 1.32 times the cation's usual distance to its three nearest anions, and their means are over the cations. The mean bond length averages each kind of bond's median. The formation energy is from the elements' crystals and molecules, whose runs had their own cutoff and k-meshes, with no correction. The electrons' responses are plain r²SCAN's. The spectrum is of independent electrons on a finer mesh, with the empty bands raised by HSE06's shift. Tauc's line is fitted where α is 30,000 to 200,000 per cm, and no gap is given where it ends well below the cells' lowest transitions. The index is at 633 nm, from ε∞ in a finite field, with that spectrum's dispersion.", "check_against_measurements": {"summary": "Against measurements on dense films and bulk glasses of oxides and oxynitrides, this method's mean error, and its root-mean-square error in a change, were: density 1% low and 5% (45 cases); Young's modulus 18% low and 21% (29 cases); index 1% high and 3% (34 cases); dielectric constant κ 3% low and 37% (76 cases); Tauc gap 13% low and 23% (31 cases, and 1 with no value). Over amorphous materials of all sorts, they were 1% high and 2% for 50 bond lengths, and 1% high and 13% for 53 coordination numbers. No formation energy or thermal conductivity was compared.", "properties": {"density": {"bar": "met", "least_change_taken_as_resolved": "12%"}, "Young's modulus": {"bar": "missed, with an error in a change of 21% (23% among films), against a bar of 11% and 64% for predicting no change", "least_change_taken_as_resolved": "26%"}, "refractive index": {"bar": "missed, with an error in a change of 4.1% among films, against a bar of 3.5% and 19% for predicting no change", "least_change_taken_as_resolved": "7%"}, "dielectric constant κ": {"bar": "missed, with an error in a change of 37% (45% among films), against a bar of 15% and 90% for predicting no change", "least_change_taken_as_resolved": "57%"}, "Tauc gap": {"bar": "missed, with an error in a change of 23%, against a bar of 9% and 39% for predicting no change", "least_change_taken_as_resolved": "26%"}, "mean bond length": {"bar": "missed, with an error in a change of 2.7% among films, against a bar of 2% and 22% for predicting no change", "least_change_taken_as_resolved": "4%"}, "mean coordination number": {"bar": "missed, with an error in a change of 13% (15% among films), against a bar of 10% and 69% for predicting no change", "least_change_taken_as_resolved": "17%"}}}, "atoms_in_the_cell": {"Al": 8, "B": 18, "O": 61, "Si": 11}, "density_g_per_cm3": 2.057, "youngs_modulus_gpa": 46.067, "mean_coordination": 3.514, "mean_bond_length_angstrom": 1.555, "formation_energy_ev_per_atom": -2.792, "static_dielectric_constant": 3.938, "refractive_index": 1.47, "tauc_gap_ev": 7.499, "bulk_modulus_gpa": 29.908, "shear_modulus_gpa": 18.526, "electronic_dielectric_constant": 2.137, "hse06_gap_between_levels_at_gamma_ev": 6.814, "failures": [], "structure_from_the_learned_potential": {"cubic_cell_side_angstrom": 11.076, "positions_angstrom": {"Al": [[6.368, 5.601, 1.88], [0.876, 8.021, 6.61], [7.893, 7.237, 3.619], [2.188, 6.533, 4.004], [5.678, 3.597, 4.384], [2.648, 3.298, 4.223], [8.192, 10.666, 0.648], [9.428, 1.729, 9.681]], "B": [[1.063, 4.136, 8.052], [2.631, 3.122, 9.622], [4.95, 9.307, 9.654], [1.367, 5.219, 5.726], [8.448, 3.34, 7.476], [6.08, 2.513, 7.889], [3.907, 5.05, 8.736], [8.662, 7.955, 1.393], [4.588, 3.223, 2.153], [0.72, 1.264, 4.494], [0.284, 9.972, 4.598], [5.014, 7.168, 3.94], [4.246, 3.735, 6.69], [8.31, 3.653, 0.566], [2.796, 8.859, 8.519], [7.608, 9.225, 7.436], [0.551, 10.971, 9.714], [5.644, 0.68, 4.092]], "O": [[7.332, 6.181, 7.131], [3.853, 6.52, 3.782], [3.809, 4.83, 7.36], [1.042, 4.355, 6.68], [2.573, 2.293, 10.685], [11.004, 7.133, 10.293], [6.172, 6.601, 3.421], [4.3, 6.256, 9.155], [1.576, 6.589, 5.733], [6.732, 4.594, 5.188], [9.836, 7.965, 2.187], [3.346, 3.067, 2.67], [6.034, 10.821, 5.004], [10.98, 1.051, 9.726], [3.601, 4.09, 9.656], [6.74, 6.662, 9.719], [9.067, 2.912, 10.966], [5.401, 4.221, 2.728], [2.179, 8.881, 7.327], [9.072, 5.926, 9.075], [1.692, 4.802, 4.41], [8.685, 6.27, 4.804], [1.695, 2.058, 4.888], [6.64, 0.175, 1.134], [7.591, 4.385, 1.268], [8.246, 0.408, 10.069], [4.049, 9.427, 8.644], [11.03, 1.466, 3.353], [1.915, 10.942, 9.988], [5.174, 2.357, 1.288], [7.877, 6.895, 1.818], [9.192, 2.476, 8.168], [8.327, 8.933, 0.57], [5.088, 8.366, 4.581], [3.902, 0.203, 0.591], [4.881, 8.338, 10.61], [0.478, 0.086, 5.185], [5.234, 5.982, 0.653], [6.039, 1.947, 4.265], [4.066, 3.666, 5.296], [1.231, 7.423, 2.945], [9.693, 0.199, 1.377], [8.976, 4.212, 6.557], [0.255, 9.966, 3.09], [7.616, 8.918, 3.924], [7.06, 3.406, 7.646], [7.702, 10.585, 7.657], [10.87, 7.216, 7.651], [11.037, 9.733, 9.574], [6.221, 1.453, 8.72], [1.786, 3.082, 8.528], [0.427, 4.942, 8.931], [4.86, 0.305, 3.02], [8.168, 8.366, 8.332], [4.853, 2.69, 7.305], [1.34, 0.664, 1.328], [0.192, 8.818, 5.21], [2.202, 8.254, 9.622], [6.062, 10.102, 9.677], [0.878, 8.91, 0.812], [6.877, 8.769, 6.404]], "Si": [[11.058, 0.398, 2.144], [7.023, 0.098, 8.993], [7.955, 5.326, 5.894], [5.265, 6.791, 10.368], [5.184, 0.724, 1.478], [0.287, 8.449, 2.225], [10.627, 6.317, 8.936], [0.771, 8.511, 10.307], [6.409, 9.266, 4.932], [2.457, 0.774, 0.136], [7.804, 6.786, 8.536]]}}, "structure_relaxed_by_dft": {"cubic_cell_side_angstrom": 11.102, "positions_angstrom": {"Al": [[6.357, 5.635, 1.873], [0.863, 8.003, 6.624], [7.905, 7.258, 3.602], [2.168, 6.534, 4.008], [5.719, 3.609, 4.389], [2.704, 3.332, 4.228], [8.234, 10.712, 0.644], [9.469, 1.756, 9.722]], "B": [[1.03, 4.127, 8.06], [2.613, 3.11, 9.654], [4.975, 9.35, 9.669], [1.372, 5.208, 5.732], [8.573, 3.429, 7.542], [6.199, 2.634, 7.922], [3.854, 5.076, 8.773], [8.642, 7.997, 1.382], [4.633, 3.219, 2.153], [0.826, 1.244, 4.487], [0.349, 9.971, 4.605], [5.01, 7.178, 3.951], [4.305, 3.826, 6.697], [8.317, 3.709, 0.534], [2.795, 8.834, 8.576], [7.564, 9.235, 7.502], [0.547, 10.98, 9.754], [5.617, 0.66, 4.096]], "O": [[7.374, 6.221, 7.071], [3.833, 6.556, 3.765], [3.802, 4.882, 7.39], [1.067, 4.341, 6.688], [2.569, 2.276, 10.718], [11.002, 7.131, 10.273], [6.178, 6.597, 3.449], [4.149, 6.299, 9.241], [1.573, 6.582, 5.746], [6.855, 4.508, 5.195], [9.786, 7.988, 2.237], [3.39, 3.096, 2.672], [6.03, 10.834, 5.009], [10.994, 1.031, 9.811], [3.592, 4.072, 9.663], [6.638, 6.473, 9.654], [9.082, 2.94, 10.998], [5.465, 4.217, 2.723], [2.163, 8.812, 7.391], [9.04, 5.934, 9.09], [1.701, 4.801, 4.408], [8.725, 6.268, 4.75], [1.779, 2.069, 4.88], [6.677, 0.167, 1.148], [7.594, 4.46, 1.211], [8.266, 0.446, 10.104], [4.049, 9.411, 8.676], [0.025, 1.443, 3.361], [1.919, 10.949, 10.004], [5.205, 2.337, 1.292], [7.826, 6.949, 1.791], [9.313, 2.543, 8.214], [8.368, 8.979, 0.54], [5.094, 8.368, 4.611], [3.928, 0.188, 0.572], [5.013, 8.358, 10.604], [0.625, 0.052, 5.167], [5.191, 6.015, 0.672], [5.957, 1.942, 4.271], [4.112, 3.754, 5.301], [1.168, 7.395, 2.958], [9.73, 0.196, 1.4], [9.089, 4.288, 6.593], [0.257, 9.96, 3.099], [7.609, 8.929, 3.928], [7.192, 3.537, 7.755], [7.703, 10.593, 7.72], [10.826, 7.22, 7.628], [11.053, 9.74, 9.597], [6.32, 1.541, 8.711], [1.739, 3.084, 8.584], [0.366, 4.947, 8.907], [4.864, 0.263, 3.004], [8.026, 8.356, 8.442], [5.0, 2.831, 7.292], [1.365, 0.605, 1.326], [0.212, 8.823, 5.224], [2.205, 8.285, 9.717], [5.998, 10.258, 9.706], [0.792, 8.892, 0.823], [6.893, 8.802, 6.422]], "Si": [[0.008, 0.37, 2.155], [7.035, 0.15, 9.028], [8.031, 5.336, 5.874], [5.224, 6.776, 10.382], [5.207, 0.699, 1.47], [0.23, 8.439, 2.25], [10.595, 6.323, 8.92], [0.74, 8.509, 10.338], [6.413, 9.279, 4.953], [2.474, 0.749, 0.127], [7.747, 6.749, 8.538]]}}, "run_times": ["melt and quench on the learned potential PET-MAD-S 1.6 (with VASP's single points, to correct its pressure), 6 runs (98 to 101 atoms): 4,724 to 5,955 s each on 4 vCPUs (AMD EPYC).", "r²SCAN+rVV10 relaxation in VASP, 6 runs (98 to 101 atoms): 207 to 1,908 s each on 16 vCPUs (AMD EPYC, Intel Xeon).", "r²SCAN response to a field in VASP, 4 runs (98 to 101 atoms): 761 to 1,829 s each on 16 vCPUs (AMD EPYC, Intel Xeon).", "r²SCAN response to a field in VASP (again, by damped steps, as the Born charges had missed their sum rule), 4 runs (98 to 101 atoms): 1,901 to 2,195 s each on 16 vCPUs (AMD EPYC, Intel Xeon).", "r²SCAN+rVV10 force constants in VASP, 4 runs (98 to 101 atoms): 473 to 536 s each on 16 vCPUs (AMD EPYC).", "r²SCAN+rVV10 elastic constants in VASP, 6 runs (98 to 101 atoms): 827 to 1,197 s each on 16 vCPUs (AMD EPYC).", "HSE06 levels in VASP, 4 runs (98 to 101 atoms): 113 to 206 s each on 16 vCPUs (AMD EPYC, Intel Xeon).", "r²SCAN optical spectrum in VASP, 4 runs (98 to 101 atoms): 361 to 586 s each on 16 vCPUs (AMD EPYC)."]}